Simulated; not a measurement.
{"formula": "AgInGaBi", "space_group": "F-43m", "property": "optical response and colour of a metal", "method": {"name": "r²SCAN", "program": "dft", "known_error": "In our tests on 21 metals, its reflectance near 633 nm missed the measured one by 4 percentage points in the median, but by 19 to 28 in copper, TiN and AuAl₂, and in an earlier test by 38 in VN."}, "notes": ["The spectrum is that of independent particles, without local fields or spin–orbit coupling. The free electrons' damping isn't calculated, but taken as 0.1 eV. The transitions between bands are smeared by 0.1 eV, and their lifetimes, which would smooth peaks and dips, are left out.", "A reflectance is a flat surface's at normal incidence, and the colour is that of its mirror reflection in daylight. They and ε are means over polarisations. The film is free-standing and has that mean ε, and the sunlight is AM1.5G. The sphere is far smaller than the wavelength, and a value for a range is a mean over photon energy.", "r²SCAN puts the filled d bands of Ag too high, so any transitions from them begin too low, in a true metal by some tenths of an eV.", "The lowest plasmon is taken as the first energy at which ε₁ rises through zero with an ε₂ under 2, or under 5 if that zero is sharp. The strongest peak of energy loss can lie far higher. Over 8 eV ε₁ often grazes zero, so the plasmon can be many eV wide, and another zero could have counted. Its energy hasn't been tested against measurement."], "values": {"unscreened_plasma_energy_of_free_electrons_eV": 4.5, "lowest_plasmon_eV": 11.21, "interband_onset_eV": null, "reflectance_percent": {"450 nm": 83, "550 nm": 83, "633 nm": 81, "650 nm": 81}, "permittivity_at_633_nm": {"ε1": -40, "ε2": 46}, "interband_ε2": {"0.5 eV": 41, "0.75 eV": 99, "1 eV": 130, "1.25 eV": 84, "1.5 eV": 87, "2 eV": 42, "3 eV": 10, "5 eV": 2.4}, "plasmonic_quality_−ε1/ε2_at_633_nm": 0.88, "colour_CIELAB": {"L*": 93, "a*": -1, "b*": 0, "C*": 1}, "sunlight_absorbed_by_an_opaque_piece_percent": 21, "daylight_through_a_10_nm_film_percent": 8, "absorption_of_a_small_sphere_in_water_um2_per_um3": {"400 to 700 nm": 5.3, "700 to 1350 nm": 1.6}, "mean_interband_ε2_from_800_to_2500_nm": 93}, "structure": {"cell": {"a": 7.257}, "sites": [["Ag", "4a", 0, 0, 0], ["In", "4c", 0.25, 0.25, 0.25], ["Ga", "4b", 0.5, 0.5, 0.5], ["Bi", "4d", 0.75, 0.75, 0.75]], "relaxed_in": "r²SCAN", "starting_structure": "a calculated one from the Alexandria database"}, "ground_state": {"method": "r²SCAN", "program": "dft", "energy_above_hull_meV_per_atom": 209, "magnetic_order": "none"}, "notes_on_the_results": {"notes": ["The mean ε₁ first rises through zero at 0.44 eV, but with an ε₂ of 62 that is too damped to count as a plasmon. The lowest zero that is sharp, or has little loss, is the plasmon at 11.21 eV.", "Up to 8 eV, the mean ε₂ of the transitions between bands has a local peak of 137 at 0.9 eV. It is already over 1 at 0.3 eV, the lowest energy that is looked at, so no onset is given. A clear window, in which it stays under 1 just above the plasmon, is looked for only where the plasmon lies under 5 eV.", "The absorption of a small sphere of it in water has no strong, clear peak between 0.5 and 5 eV, but rises to 129 μm² per μm³ by 5 eV. The sphere's plasmon needs ε₁ near −3.5 and a small ε₂."]}, "run_times": {"this_property": ["r²SCAN single point with independent-particle optics (4 atoms, 9×9×9 k-mesh, 60 bands, k·p interpolation between the k-points): 20 s on 4 vCPUs (AMD EPYC)."]}}